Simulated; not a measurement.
{"formula": "KAgS2", "space_group": "C2/c", "property": "refractive index and optical absorption", "method": {"name": "r²SCAN+rVV10 by independent particles, moved to HSE06's gap, without excitons, local fields, phonons or spin–orbit coupling", "program": "dft", "known_error": "In our tests on 54 crystals with direct gaps over 1.2 eV, it missed the refractive index measured below the gap by 3% on average, while Abbe numbers were about a quarter too high, and absorption near the edge was often only half the measured."}, "notes": ["Local fields, which are strong in a molecule or a molecular ion, would lower the index most along its bonds, and can halve the birefringence.", "The onsets share the error of HSE06's gap. In our tests on 80 compounds of Cu or Ag, HSE06 missed the measured gap by 0.35 eV on average, and was usually too narrow.", "Coordinates of k are in the reciprocal axes of the conventional cell.", "The remaining notes are on the crystal's structure and ground state.", "r²SCAN+rVV10 puts Cu's and Ag's filled d levels too high, so such a compound's gap is typically 0.6 to 1.1 eV too narrow, and can close."], "values": {"refractive_index_at_long_wavelengths": 2.16, "electronic_permittivity": 4.67, "refractive_index_at_589_nm": 2.32, "refractive_index_at_589_nm_by_polarisation": {"along b": 2.1, "nearly perpendicular to the bc plane": 2.14, "at 5° from c": 2.67}, "birefringence_at_long_wavelengths": 0.445, "birefringence_at_589_nm": 0.569, "abbe_number": null, "onset_of_direct_absorption_at_1_per_μm_eV": 2.48, "onset_above_band_gap_eV": 0.26, "onset_of_direct_absorption_at_10_per_μm_eV": 3.01, "direct_absorption_at_589_nm_per_μm": 0, "efficiency_of_an_ideal_solar_cell_0.5_μm_thick_by_direct_absorption_percent": 11.0}, "structure": {"cell": {"a": 6.951, "b": 5.938, "c": 10.259, "beta": 101.94}, "sites": [["K", "4e", 0, 0.1488, 0.25], ["Ag", "4c", 0.25, 0.25, 0], ["S", "8f", 0.038, 0.355, 0.6546]], "relaxed_in": "r²SCAN+rVV10", "starting_structure": "a calculated one from the Alexandria database"}, "ground_state": {"method": "r²SCAN+rVV10", "program": "dft", "energy_above_hull_meV_per_atom": 101, "magnetic_order": "none"}, "notes_on_the_results": {"notes": ["Every transition is moved up by 0.81 eV, which makes the least direct gap 2.47 eV, as in HSE06. The band gap in HSE06 is 2.22 eV, and without phonons nothing is absorbed between the two.", "The transition across r²SCAN+rVV10's least direct gap, at the zone-boundary point k = (0.5, 0.5, −0.5), is weak: its Kane energy 2|p|²/m is 0.47 eV, as a mean over polarisations. The first transition at that point whose mean Kane energy is 1 eV or more lies 2.51 eV higher.", "Some polarisation reaches 1 per μm at 2.47 eV, and at 3.00 eV all of them do, a spread of 0.53 eV. The first polarisation lies perpendicular to the ab plane and the last perpendicular to the bc plane, 79° apart.", "Up to 9 eV, the mean ε₂, smoothed by 0.1 eV, has peaks of 1.8 at 3.1 eV, 6.8 at 5.8 eV and 4.8 at 8.6 eV.", "The mean index rises by 0.2261 from 656 to 486 nm, for an Abbe number of 5.8, which doesn't count, since the crystal absorbs at or near those wavelengths.", "Sunlight (AM1.5G) offers 10.3 mA/cm² above the band gap of 2.22 eV, of which a film 500 nm thick on a mirror, with no reflection at its front, absorbs 6.3 by direct transitions. With only the radiative loss of a perfect absorber with that gap, a film's efficiency would be 11.0%."]}, "run_times": {"this_property": ["HSE06 single point with band energies (8 atoms, 75 k-points, bands at 6 k-points): 22 s on 16 vCPUs (Intel Xeon).", "r²SCAN+rVV10 single point with independent-particle optics (8 atoms, 96 k-points, 48-point k-mesh for the optics, 78 bands, k·p interpolation between the k-points): 45 s on 4 vCPUs (Intel Xeon).", "r²SCAN+rVV10 single point with independent-particle optics (8 atoms, 96 k-points, 1 k-point for the optics, 15 empty bands): 22 s on 4 vCPUs (Intel Xeon).", "Together these used 10 vCPU-minutes."]}}